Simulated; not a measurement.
{"formula": "Zn2Ge2As3P", "space_group": "C2", "property": "infrared spectrum", "method": {"name": "r²SCAN, from the harmonic vibrations at Γ and the Born charges", "program": "dft", "known_error": "In our tests of r²SCAN on 200 measured infrared and Raman lines of 41 crystals, half of the frequencies were within 1.6% and nine in ten within 7%, soft ones worst, but no intensity was compared with a measurement."}, "notes": ["By symmetry, the optical modes are 10A + 11B, seen in both Raman and infrared spectra.", "The lines are at their harmonic, transverse frequencies. Stability away from Γ wasn't calculated. Only some are described one by one, mostly the strongest. Intensities are areas, averaged over directions and for a mole of the formula as it's written. A relative one has the largest as 100. Brackets give the direction of the field that is absorbed. Only the main shares of the kinetic energy are given. A line with no motion named may still stretch bonds."], "caution": "Some of these results are doubtful; see the notes after them.", "structure": {"cell": {"a": 12.392, "b": 5.625, "c": 5.605, "beta": 116.63}, "sites": [["Zn", "4c", 0.1208, 0, 0.8613], ["Ge", "4c", 0.1236, 0.4862, 0.3787], ["As", "2a", 0, 0.7393, 0], ["As", "4c", 0.2499, 0.2405, 0.2488], ["P", "2b", 0, 0.2484, 0.5]], "relaxed_in": "r²SCAN", "starting_structure": "a calculated one from the Open Quantum Materials Database"}, "values": {"infrared_active_lines": 21, "strongest_line_cm-1": 328, "its_intensity_km_per_mol": 239, "total_intensity_km_per_mol": 1342, "highest_polar_longitudinal_frequency_cm-1": 367, "lines": [{"frequency_cm-1": 80, "symmetry": "A (∥ b)", "relative_intensity": 0, "raman_active": true, "kinetic_energy": "Zn 47%, As 35%"}, {"frequency_cm-1": 188, "symmetry": "B (⊥ b)", "relative_intensity": 13, "raman_active": true, "kinetic_energy": "Zn 68%, Ge 24%"}, {"frequency_cm-1": 234, "symmetry": "A (∥ b)", "relative_intensity": 24, "raman_active": true, "kinetic_energy": "As 57%, Zn 41%"}, {"frequency_cm-1": 240, "symmetry": "B (⊥ b)", "relative_intensity": 59, "raman_active": true, "kinetic_energy": "As 63%, Zn 30%"}, {"frequency_cm-1": 264, "symmetry": "B (⊥ b)", "relative_intensity": 25, "raman_active": true, "kinetic_energy": "As 49%, Ge 48%"}, {"frequency_cm-1": 272, "symmetry": "B (⊥ b)", "relative_intensity": 73, "raman_active": true, "kinetic_energy": "Ge 49%, As 48%"}, {"frequency_cm-1": 272, "symmetry": "A (∥ b)", "relative_intensity": 59, "raman_active": true, "kinetic_energy": "Ge 51%, As 47%"}, {"frequency_cm-1": 328, "symmetry": "B (⊥ b)", "relative_intensity": 100, "raman_active": true, "kinetic_energy": "P 82%, Zn 16%", "motion": "stretches Zn–P"}, {"frequency_cm-1": 350, "symmetry": "A (∥ b)", "relative_intensity": 87, "raman_active": true, "kinetic_energy": "P 77%, Ge 17%", "motion": "stretches Ge–P and Zn–P"}, {"frequency_cm-1": 359, "symmetry": "B (⊥ b)", "relative_intensity": 99, "raman_active": true, "kinetic_energy": "P 78%, Ge 21%", "motion": "stretches Ge–P"}], "all_absorbing_lines_cm-1": [80, 81, 105, 108, 114, 122, 188, 190, 210, 211, 227, 230, 234, 240, 261, 264, 272, 272, 328, 350, 359], "their_relative_intensities": [0, 0, 0, 0, 0, 1, 13, 9, 4, 0, 3, 1, 24, 59, 3, 25, 73, 59, 100, 87, 99]}, "ground_state": {"method": "r²SCAN", "program": "dft", "energy_above_hull_meV_per_atom": 3, "magnetic_order": "none"}, "notes_on_the_results": {"notes": ["The second strongest line, at 359 cm⁻¹, is 99% as strong as the strongest, so a small error could make them change places.", "The Born charges, as means over directions and each element's atoms, are 1.71 for Zn, 1.92 for Ge, −1.71 for As and −2.13 for P.", "The remaining notes are on the crystal's structure and ground state.", "At its size, the gap in r²SCAN is typically 20 to 40% too narrow, by our tests, and can be under half the real one."]}, "run_times": {"this_property": ["r²SCAN DFPT Γ-point phonons, permittivity and Born charges with their ground state (8 atoms, 128 k-points, 1,920-point k-mesh for the field's response in a reduced basis): 16 min on 16 vCPUs (AMD EPYC)."]}}